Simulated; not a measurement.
{"material": "amorphous SiO₂/largely crystalline HfO₂ with an oxide layer of 75% B and 25% Ag", "family": "dipole layers between amorphous silica and largely crystalline hafnia", "design": {"dopant": "Ag", "codopant": "B", "share": 75}, "added_cations_1e14_per_cm2": {"Ag": 1.81, "B": 5.44}, "method": "Learned potentials made this structure. NEP89 quenched the two films, and PET-MAD relaxed them, and then, with every mass set to 25 u, melted the middle of the stack at 5000 K, held it at 3200 K for 4.5 ps, cooled it to 1400 K in 9 ps and then to 100 K, and relaxed it. r²SCAN at 500 eV (PAW, Γ point, dipole correction) then relaxed it for up to 12 steps, towards 0.12 eV/Å. Atoms tagged 0 stayed where the potentials put them, and those tagged 2 moved as one body. The undoped stacks' and crystalline oxides' values were calculated beforehand in the DFT code, with the same PAW files. A threshold shift is the vacuum step of a blank, which is the same stack with a layer of HfO₂, less this stack's.", "check_against_measurements": "This method missed its check: for six elements, differences between mean shifts were 0.32 V off, where 0.25 was allowed and predicting no change gives 0.44. That supports a large change's direction, and not its size. The other quantities are unchecked. No measured shift was compared for Ag. No measured shift was compared for B.", "limits": "There is no silicon channel, gate metal or fixed charge, and the layer was put at the interface by hand. The potentials have no explicit long-range electrostatics. PET-MAD's energies favour large dipoles more than r²SCAN's do, so it probably exaggerates differences between layers. The slab's free faces can set its gap. The melt's height is fixed by an assumed volume for each oxide, which the added thickness mostly repeats.", "note": "This is one small glass. Its step scatters from glass to glass by 0.6 to 1.2 V, depending on the layer, so only the mean of many is a prediction. A state's shares are as the DFT code divides it among the atoms, and another division would give other shares.", "zero_of_the_shifts": "The blank only adds HfO₂ to HfO₂, which should shift nothing, yet its vacuum step lies 0.26 ± 0.05 V from that of the stack with no layer, for an unknown cause. So the zero of these shifts is unsure by about that much, and those from the blank were mostly more negative than the measured ones.", "threshold_shift_of_all_cells_V": {"mean": -0.613, "standard_error": 0.095, "cells": 127, "mean_from_the_stack_with_no_layer": -0.352}, "r2SCAN": {"vacuum_step_hafnia_less_silica_eV": 0.039, "slab_gap_eV": 3.488, "highest_filled_state_shares": {"O": 0.94, "Si": 0.0, "Hf": 0.05, "B": 0.0, "Ag": 0.0}, "lowest_empty_state_shares": {"O": 0.47, "Si": 0.03, "Hf": 0.08, "B": 0.03, "Ag": 0.39}, "threshold_shift_V": -0.835, "largest_force_left_eV_per_angstrom": 0.156, "dopants": {"Ag": {"effective_coordination_number": 2.2, "oxygen_bond_angstrom": 2.242, "share_of_its_oxygens_on_Si": 0.0, "share_of_its_oxygens_on_Hf": 1.0}, "B": {"effective_coordination_number": 2.96, "oxygen_bond_angstrom": 1.375, "share_of_its_oxygens_on_Si": 0.0, "share_of_its_oxygens_on_Hf": 0.88}}, "Si_O_Si_bridges": 48, "oxygens_on_one_Si": 0, "O_O_bonds": 0}, "structure_from_the_learned_potentials": {"cell_angstrom": [10.5, 10.5, 29.0], "elements": "O Si O O Si O O O Si O O O Si Si O O Si O O Si Si Si O O O O O O O Si Si O O Si O Si Si O Si O O O O O O O Si O O Si O Si O Si O Si O O O Si O O O Si O O Si Si O O O O O O Hf O O Hf O Hf O Hf O O Hf O O O O O O Hf O O Hf Hf O O Hf O Hf O O O O O O Hf Hf Hf O Hf O Hf Hf O Hf O O O O Hf O O O Hf Hf O O Hf O O O Hf O O Hf O O O Hf O O O O B Ag B B O O B O B O Ag O O O O O B", "tags": "111010011110011110000000011011011100110100001000111110100110100100001011222122221211212122112121111122112111112221121122112212211222121112221221111111111111111111", "positions_angstrom": [[0.373, 8.352, 12.653], [9.701, 9.425, 12.223], [5.974, 6.187, 9.307], [5.727, 4.44, 7.524], [4.117, 8.163, 11.891], [9.86, 3.636, 6.124], [4.069, 10.345, 7.863], [7.518, 7.869, 10.622], [0.709, 1.519, 12.043], [6.863, 3.908, 9.919], [5.619, 7.998, 12.549], [3.89, 1.062, 5.52], [5.192, 7.603, 6.308], [6.151, 1.182, 11.082], [0.953, 4.65, 10.149], [3.236, 5.724, 9.318], [1.633, 5.96, 9.43], [2.062, 2.992, 5.873], [9.553, 6.292, 6.282], [6.739, 4.906, 8.682], [4.602, 10.347, 6.318], [10.162, 10.208, 6.75], [0.714, 2.523, 8.06], [4.682, 3.587, 5.436], [3.867, 2.398, 7.779], [8.259, 8.966, 12.862], [2.228, 1.25, 12.528], [0.279, 1.008, 5.953], [8.958, 2.357, 9.412], [8.501, 8.644, 9.574], [3.622, 2.554, 6.159], [1.32, 7.209, 10.445], [4.854, 1.514, 12.02], [6.954, 8.701, 11.902], [6.201, 0.14, 6.485], [4.479, 6.776, 9.152], [1.312, 7.164, 12.065], [0.619, 1.366, 10.449], [4.22, 1.172, 8.805], [3.219, 0.941, 10.068], [7.399, 4.626, 5.548], [4.439, 8.884, 5.61], [8.222, 4.952, 7.995], [5.248, 6.187, 5.514], [5.683, 1.36, 9.52], [1.017, 6.368, 7.99], [5.783, 4.693, 5.932], [9.318, 7.638, 8.618], [0.665, 5.71, 12.494], [0.164, 4.444, 11.571], [3.616, 9.677, 12.093], [3.479, 0.727, 11.66], [10.2, 0.412, 12.69], [8.778, 4.847, 6.449], [6.496, 10.138, 11.34], [7.301, 9.563, 6.988], [8.658, 9.953, 6.209], [0.463, 3.08, 12.398], [2.9, 7.239, 12.531], [10.303, 7.266, 7.374], [7.441, 2.066, 11.511], [10.142, 0.188, 8.304], [4.367, 7.405, 7.679], [8.139, 3.172, 10.547], [7.586, 9.566, 8.59], [0.325, 8.695, 6.72], [10.347, 1.604, 9.072], [0.586, 2.57, 6.445], [9.072, 4.301, 11.259], [6.732, 8.081, 6.585], [9.502, 9.442, 10.601], [4.273, 7.885, 10.31], [8.759, 9.401, 21.549], [5.26, 6.678, 21.749], [1.76, 8.153, 23.134], [9.265, 7.287, 17.937], [3.502, 1.757, 23.558], [0.006, 0.316, 22.028], [5.253, 4.149, 21.552], [0.006, 5.565, 22.035], [8.636, 0.101, 17.342], [5.262, 8.152, 23.139], [0.123, 2.079, 16.324], [1.381, 2.441, 18.689], [7.008, 0.314, 22.036], [3.458, 8.247, 18.728], [7.005, 1.754, 23.563], [8.96, 2.158, 18.771], [0.01, 9.448, 23.502], [1.758, 6.678, 21.747], [6.8, 7.26, 16.195], [8.66, 3.973, 19.471], [1.756, 1.429, 21.742], [0.193, 7.755, 19.952], [8.754, 2.901, 23.139], [1.715, 9.175, 19.486], [3.358, 0.111, 19.887], [7.118, 5.417, 19.809], [7.025, 1.284, 18.193], [6.752, 2.334, 16.508], [1.754, 2.9, 23.136], [7.013, 9.448, 23.512], [3.805, 3.119, 18.776], [9.932, 5.914, 15.318], [3.509, 7.008, 23.558], [5.056, 0.486, 17.962], [6.687, 2.909, 19.348], [5.245, 4.31, 19.442], [10.462, 1.009, 18.142], [3.07, 7.142, 16.999], [0.006, 1.753, 23.559], [3.507, 5.565, 22.033], [8.758, 6.679, 21.748], [3.175, 1.348, 18.086], [1.903, 4.344, 19.272], [8.756, 1.431, 21.746], [10.474, 7.631, 15.995], [3.561, 5.382, 19.968], [3.512, 9.45, 23.51], [0.011, 7.006, 23.563], [10.479, 4.849, 19.786], [9.675, 4.071, 15.906], [5.265, 9.399, 21.553], [5.258, 1.427, 21.749], [8.639, 4.699, 17.558], [8.76, 8.152, 23.136], [7.007, 5.564, 22.037], [2.058, 5.532, 17.708], [1.896, 7.736, 15.495], [3.507, 0.315, 22.032], [6.997, 4.196, 23.513], [1.764, 9.4, 21.549], [9.249, 9.119, 15.608], [5.254, 2.902, 23.138], [6.8, 0.116, 19.85], [0.189, 0.065, 19.872], [5.186, 9.438, 19.413], [8.748, 4.151, 21.555], [7.011, 7.004, 23.564], [1.754, 4.149, 21.553], [7.325, 6.549, 17.96], [10.499, 4.196, 23.509], [3.502, 4.2, 23.51], [5.892, 4.253, 15.389], [1.711, 10.421, 17.787], [1.38, 2.519, 15.847], [3.458, 10.23, 15.549], [6.908, 3.33, 15.623], [8.27, 9.743, 16.314], [0.927, 7.958, 17.806], [6.898, 9.614, 16.115], [10.383, 7.566, 18.69], [5.684, 5.187, 17.603], [6.101, 8.446, 16.124], [4.163, 5.786, 15.906], [2.619, 5.154, 14.4], [8.098, 3.5, 14.94], [4.737, 8.501, 16.167], [6.34, 7.962, 18.837], [1.177, 3.698, 15.193], [2.578, 1.892, 16.129], [5.24, 5.062, 16.26]]}, "structure_after_r2SCAN": {"cell_angstrom": [10.5, 10.5, 29.0], "elements": "O Si O O Si O O O Si O O O Si Si O O Si O O Si Si Si O O O O O O O Si Si O O Si O Si Si O Si O O O O O O O Si O O Si O Si O Si O Si O O O Si O O O Si O O Si Si O O O O O O Hf O O Hf O Hf O Hf O O Hf O O O O O O Hf O O Hf Hf O O Hf O Hf O O O O O O Hf Hf Hf O Hf O Hf Hf O Hf O O O O Hf O O O Hf Hf O O Hf O O O Hf O O Hf O O O Hf O O O O B Ag B B O O B O B O Ag O O O O O B", "tags": "111010011110011110000000011011011100110100001000111110100110100100001011222122221211212122112121111122112111112221121122112212211222121112221221111111111111111111", "positions_angstrom": [[0.447, 8.476, 12.591], [9.711, 9.479, 12.209], [5.978, 6.188, 9.295], [5.727, 4.44, 7.524], [4.119, 8.191, 11.869], [9.86, 3.636, 6.124], [4.069, 10.345, 7.863], [7.532, 7.864, 10.629], [0.706, 1.567, 12.044], [6.854, 3.893, 9.901], [5.617, 7.997, 12.532], [3.89, 1.062, 5.52], [5.192, 7.603, 6.308], [6.147, 1.169, 11.084], [0.938, 4.673, 10.153], [3.234, 5.729, 9.313], [1.629, 5.978, 9.446], [2.062, 2.992, 5.873], [9.553, 6.292, 6.282], [6.739, 4.906, 8.682], [4.602, 10.347, 6.318], [10.162, 10.208, 6.75], [0.714, 2.523, 8.06], [4.682, 3.587, 5.436], [3.867, 2.398, 7.779], [8.281, 8.988, 12.858], [2.219, 1.26, 12.519], [0.279, 1.008, 5.953], [8.94, 2.338, 9.385], [8.503, 8.647, 9.58], [3.622, 2.554, 6.159], [1.331, 7.234, 10.44], [4.852, 1.521, 12.023], [6.968, 8.696, 11.916], [6.201, 0.14, 6.485], [4.479, 6.776, 9.152], [1.308, 7.2, 12.073], [0.623, 1.405, 10.444], [4.22, 1.172, 8.805], [3.208, 0.999, 10.055], [7.399, 4.626, 5.548], [4.439, 8.884, 5.61], [8.222, 4.952, 7.995], [5.248, 6.187, 5.514], [5.684, 1.34, 9.516], [1.017, 6.368, 7.99], [5.783, 4.693, 5.932], [9.318, 7.638, 8.618], [0.568, 5.789, 12.465], [0.143, 4.482, 11.581], [3.621, 9.702, 12.007], [3.463, 0.753, 11.647], [10.146, 0.49, 12.646], [8.778, 4.847, 6.449], [6.496, 10.129, 11.343], [7.301, 9.563, 6.988], [8.658, 9.953, 6.209], [0.503, 3.13, 12.396], [2.903, 7.278, 12.501], [10.303, 7.266, 7.374], [7.431, 2.061, 11.501], [10.142, 0.188, 8.304], [4.367, 7.405, 7.679], [8.133, 3.157, 10.53], [7.586, 9.566, 8.59], [0.325, 8.695, 6.72], [10.347, 1.604, 9.072], [0.586, 2.57, 6.445], [9.061, 4.279, 11.242], [6.732, 8.081, 6.585], [9.488, 9.471, 10.587], [4.297, 7.897, 10.29], [10.332, 10.448, 21.317], [6.832, 7.726, 21.516], [3.333, 9.2, 22.902], [10.851, 8.331, 17.694], [5.074, 2.804, 23.326], [1.579, 1.363, 21.796], [6.825, 5.196, 21.32], [1.579, 6.612, 21.803], [10.222, 1.188, 17.095], [6.834, 9.199, 22.907], [1.657, 3.215, 16.159], [2.962, 3.505, 18.491], [8.58, 1.362, 21.803], [5.028, 9.327, 18.487], [8.578, 2.801, 23.331], [10.526, 3.21, 18.605], [1.582, 10.495, 23.269], [3.33, 7.725, 21.514], [8.372, 8.328, 15.956], [10.24, 5.052, 19.226], [3.329, 2.476, 21.51], [1.765, 8.808, 19.717], [10.326, 3.948, 22.907], [3.278, 10.245, 19.257], [4.919, 1.188, 19.646], [8.699, 6.493, 19.558], [8.595, 2.356, 17.974], [8.285, 3.367, 16.264], [3.326, 3.948, 22.904], [8.585, 10.495, 23.28], [5.384, 4.22, 18.487], [11.601, 6.96, 15.051], [5.082, 8.056, 23.326], [6.615, 1.555, 17.731], [8.251, 3.981, 19.104], [6.818, 5.386, 19.21], [12.03, 2.089, 17.951], [4.637, 8.264, 16.754], [1.578, 2.801, 23.327], [5.08, 6.612, 21.801], [10.331, 7.726, 21.515], [4.736, 2.435, 17.867], [3.481, 5.425, 19.03], [10.329, 2.479, 21.514], [12.055, 8.7, 15.762], [5.134, 6.446, 19.733], [5.084, 10.498, 23.278], [1.583, 8.053, 23.33], [12.059, 5.92, 19.54], [11.209, 5.119, 15.583], [6.837, 10.446, 21.321], [6.83, 2.475, 21.517], [10.244, 5.728, 17.28], [10.333, 9.199, 22.904], [8.579, 6.611, 21.804], [3.643, 6.612, 17.451], [3.46, 8.878, 15.261], [5.079, 1.362, 21.8], [8.57, 5.244, 23.281], [3.336, 10.447, 21.317], [10.801, 10.166, 15.375], [6.826, 3.95, 22.906], [8.369, 1.171, 19.607], [1.759, 1.117, 19.65], [6.746, 10.518, 19.184], [10.32, 5.198, 21.323], [8.584, 8.052, 23.332], [3.326, 5.197, 21.32], [8.898, 7.637, 17.73], [12.072, 5.244, 23.277], [5.075, 5.247, 23.278], [7.384, 5.288, 15.172], [3.268, 11.502, 17.556], [2.884, 3.529, 15.535], [5.129, 11.383, 15.343], [8.416, 4.375, 15.393], [9.842, 10.818, 16.089], [2.508, 9.027, 17.57], [8.471, 10.687, 15.902], [11.966, 8.617, 18.452], [7.275, 6.265, 17.369], [7.682, 9.516, 15.882], [5.762, 6.918, 15.689], [4.287, 5.908, 14.476], [9.587, 4.572, 14.686], [6.315, 9.592, 15.9], [7.895, 9.039, 18.583], [2.64, 4.563, 14.662], [4.092, 2.957, 15.878], [6.812, 6.151, 16.047]]}, "run_times": ["melt and quench of 2 cells with the learned potential PET-MAD, 64 runs (162 atoms): 2,825 to 5,617 s each on 4 vCPUs (AMD EPYC, Intel Xeon).", "r²SCAN relaxation, 127 runs (162 atoms): 125 to 1,172 s each on 16 vCPUs (AMD EPYC, Intel Xeon).", "HSE06 single point, 4 runs (162 atoms): 470 to 717 s each on 16 vCPUs (AMD EPYC, Intel Xeon)."]}